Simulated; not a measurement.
{"formula": "Ca2MnTaO6", "space_group": "P-1", "property": "altermagnetism and spin splitting", "method": {"name": "r²SCAN+U (U = 1.7 eV on Mn)", "program": "dft", "known_error": "Its classing of a given order agreed with a second analysis for all 137 antiferromagnets in our tests, so it is as sure as the calculated order and structure."}, "notes": ["The values leave out spin–orbit coupling.", "The remaining notes are on the crystal's structure and ground state.", "In our tests on oxides, the gap in r²SCAN with a U missed measured ones by 0.5 eV on average, and was about as often too wide as too narrow.", "r²SCAN+U can choose the wrong magnetic order, or give one to a crystal that really has none."], "caution": "The crystal's structure or ground state is in some doubt; see the notes after the results.", "structure": {"cell": {"a": 5.353, "b": 5.389, "c": 5.548, "alpha": 118.53, "beta": 118.52, "gamma": 90.17}, "sites": [["Ca", "2i", 0.266, 0.7627, 0.5286], ["Mn", "1a", 0, 0, 0], ["Ta", "1e", 0.5, 0.5, 0], ["O", "2i", 0.1505, 0.2375, 0.8936], ["O", "2i", 0.2996, 0.8091, 0.0069], ["O", "2i", 0.3185, 0.3215, 0.5297]], "relaxed_in": "r²SCAN+U (U = 1.7 eV on Mn)", "starting_structure": "a calculated one from the Alexandria database"}, "values": {"is_altermagnet": false, "largest_spin_moment_within_a_sphere_μB": 3.29}, "ground_state": {"method": "r²SCAN+U", "program": "dft", "energy_above_hull_meV_per_atom": 20, "magnetic_order": "antiferromagnetic"}, "notes_on_the_results": {"notes": ["In the calculated order, spins are opposed in all of the Mn–Mn pairs at 5.35 Å and in all at 5.39 Å. The real crystal's pattern can be another.", "It isn't an altermagnet, since a translation takes one spin's atoms to the other's, which makes the two spins' bands the same at every k-point.", "The remaining notes are on the crystal's structure and ground state.", "The crystal lies 20 meV per atom above another structure of this formula, one built by analogy with a form of Ca₂CrTaO₆, in space group P-1 too but with its atoms arranged differently.", "Another structure of this formula, one from the Materials Project in space group P2_1/m, lies 7 meV per atom below the crystal."]}}